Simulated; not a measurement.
{"step": "Hf(N(CH3)2)2CpN* → Hf(N(CH3)2)2(Cp)* + N*", "abbreviations": {"Cp": "cyclopentadienyl, C5H5"}, "face": "HfN(100)", "about": "Part of a network of reactions for the thermal atomic layer deposition of HfN on itself. The slab was cut from the crystal at rev-vdW-DF2's lattice (a = 4.529 Å), and is 6.9 Å thick, with its lowest 50% of atoms held and Hf and N outermost. In rev-vdW-DF2 it had the lowest surface energy of 6 endings with the film's own formula, of 6 low-index faces that aren't polar, each in its smallest cell. In rev-vdW-DF2's tests of this slab with Cl, CO and an adatom, a finer k-mesh than the energies' moved an energy of adsorption by up to 0.02 eV (1.1%), a wider cell (where the site was the same) by 0.01 eV (0.6%), and more held layers by 0.07 eV (3.0%), where the percentages are of those energies' mean size. Its low work function can bring the program's warning of density in the vacuum, but 7.5 Å more vacuum moved the energies of NH₃, NH₂ and Br by at most 0.001 eV (0.1% of their binding). Vibrations are taken on a rigid slab, so by the reduced mass the stretch of a bond to one of its N, other than H's, can be a quarter or more too low.", "method": "Plane-wave PAW DFT in our DFT code. rev-vdW-DF2 made the structures and vibrations, from starts that learned potentials proposed, and r²SCAN+rVV10, optB88-vdW and RPBE are single points on those structures. optB88-vdW is close kin to rev-vdW-DF2, so their agreement shows little, and RPBE has no dispersion, so it binds large fragments too weakly. A star marks what is adsorbed. Each fragment is alone in its cell on a clean face, where a film that grows is crowded and rough. Energies are electronic, with no zero-point energy unless they say so. The slab is Hf60N60, with its lowest 60 atoms held, in a cell of 1.54 nm² by 25 Å, with a dipole correction. Its k-mesh is 2×2 shifted for structures and 3×3 shifted for energies, which are extrapolated from a Gaussian smearing of 0.2 eV. Each energy had a search for lower electronic states. rev-vdW-DF2's also tested for a magnet, and the other methods have spin only where it found one. Wavenumbers are with the slab held still, so by the reduced mass the stretch of a bond to one of its atoms is too low, by up to about half where that atom is much the lighter. Reactants and products are each at their lowest found, and apart, from runs that aren't among those timed here. Atoms count as bonded within 1.22 times the sum of their covalent radii plus 0.1 Å, and hollows of different stacking aren't told apart.", "search": "The learned potential PET-MAD began 18 scans and 40 guesses with the bonds half made, and refined the lowest, which it also tried at 24 other places. Another learned potential climbed from 32 copies of the lowest tops. DFT tried 1 of the lowest paths, and a lower one may exist. Moves between sites and conformers are taken to be faster than the step. One calculator jumped between all these structures, which is the likely cause of any warning on its trajectory's energy.", "known_errors": ["Against 15 barriers of small molecules on Ru, Rh, Ir and NiAl, derived from measurements (three are those of functionals that match molecular beams, one of them RPBE), the mean absolute error was 0.41 eV (46% of the mean size) in rev-vdW-DF2, 0.50 (55%) in r²SCAN+rVV10, 0.35 (39%) in optB88-vdW and 0.16 (18%) in RPBE. On average rev-vdW-DF2 put the 7 from the gas 0.56 eV (77%) too low, the 5 splittings on the surface 0.29 eV (31%) too low and the 3 recombinations 0.28 eV (22%) too high. In rev-vdW-DF2, 29 differences between them of over 0.2 eV (0.87 on average) were 58% off, and 86% had the right sign. So rev-vdW-DF2 missed our pass mark (0.2 eV and 25%, with differences under 50% off and 85% right in sign). RPBE met it. Trends between faces are barely tested. No measured case had a halogen, a precursor or a large ligand, or was on Mo or a silicide.", "In all 26 whole reactions that were checked against tabulated enthalpies (of metal halides, carbonyls and RuO₄), all four methods put the way from the gaseous precursor to the film too far uphill, by a mean 1.6 to 1.9 eV a molecule (47% to 57% of the mean size). Their spread doesn't show this error, and how it's shared among the steps is unknown.", "A random 162 steps were searched again on PET-MAD alone, about three times as hard and from another seed. In rev-vdW-DF2 its top was over 0.1 eV lower (about 14% of a typical barrier) in 24, and that much higher in 11. Only 10 of the lower ones were converged saddles that lead to the products, and those were at most 0.5 eV lower.", "As a test of the program alone, VASP made r²SCAN+rVV10 single points on the same structures for 1099 steps of smaller fragments without spin. Its barriers differed from our DFT code's by a mean 0.004 eV (0.6% of their mean size), and by at most 0.03."], "outcome": "On the lowest proposed path DFT couldn't converge this step's saddle, so the barrier is only an estimate, which may be too high or too low. The top is no stationary point: DFT relaxed it with its reacting coordinates held where PET-MAD's path was highest, and with springs on any other bond within the adsorbate that was about to part. ", "reaction_energy_eV": {"rev-vdW-DF2": 2.0, "r²SCAN+rVV10": 2.06, "optB88-vdW": 1.99, "RPBE": 2.02, "range": "0.07 eV, 3% of their mean size (0.07 eV without RPBE)", "signs": "agree"}, "in_rev-vdW-DF2": {"apart": {"Hf(N(CH3)2)2CpN*": "Hf to 4 Hf and 1 N; N to 1 Hf (×3)", "Hf(N(CH3)2)2(Cp)*": "Hf to 4 Hf and 1 N; N to 1 Hf (×2)", "N*": "N to 2 Hf"}, "at_the_top": {"bonds_to_the_slab_Å": {"Hf1–N(s)": [2.32], "Hf1–Hf(s)": [3.02, 3.18, 3.59, 3.62], "N6–Hf(s)": [2.29], "N15–Hf(s)": [2.32], "N30–Hf(s)": [2.0, 2.18]}, "own_bonds_Å": {"Hf1–N6": 2.51, "C2–N6": 1.48, "N6–C7": 1.47, "Hf1–N15": 2.26, "C11–N15": 1.47, "N15–C16": 1.47, "Hf1–C20": 2.51, "Hf1–C22": 2.54, "C20–C22": 1.42, "Hf1–C24": 2.53, "C22–C24": 1.42, "Hf1–C26": 2.5, "C24–C26": 1.42, "Hf1–C28": 2.49, "C20–C28": 1.42, "C26–C28": 1.42, "Hf1–N30": 2.71}, "bader_charge_e": -1.5, "bader_charges_e": {"Hf1": 1.88, "C2": 0.31, "N6": -1.18, "C7": 0.32, "C11": 0.29, "N15": -1.19, "C16": 0.26, "C20": -0.15, "C22": -0.12, "C24": -0.15, "C26": -0.16, "C28": -0.18, "N30": -1.42}, "work_function_eV": {"clean": 2.87, "with_it": 2.95}, "d_band_centre_of_the_bonded_atoms_when_clean_eV": 1.44, "largest_move_of_a_slab_atom_Å": 0.49}}, "notes": ["Whatever has over nine atoms other than H is in a wider cell than the rest. Each energy is taken against its own cell's clean slab."], "notes_on_the_results": {"doubts": ["The minimum just after the top lies 0.26 eV below the products apart, so the way back from there is that much higher."]}, "run_times": ["a search for a fragment's poses with the learned potential PET-MAD (150 atoms): 1,349 s on 16 vCPUs (AMD EPYC).", "a search for a step's saddles with the learned potential PET-MAD (150 atoms): 2,023 s on 16 vCPUs (Intel Xeon).", "rev-vdW-DF2 search for a saddle and its ends in our DFT code, with the learned potential PET-MAD choosing the steps (150 atoms): 7,852 s on 16 vCPUs (AMD EPYC).", "rev-vdW-DF2 relaxation of a slab in our DFT code (120 atoms): 125 s on 16 vCPUs (AMD EPYC).", "a run of our DFT code that needed more memory, 2 runs (120 to 150 atoms): 193 to 1,107 s each on 16 vCPUs (AMD EPYC, Intel Xeon).", "rev-vdW-DF2 single point on a slab in our DFT code, with a search for lower electronic states, 2 runs (120 to 150 atoms): 740 to 928 s each on 32 vCPUs (AMD EPYC, Intel Xeon).", "r²SCAN+rVV10 single point on a slab in our DFT code, with a search for lower electronic states, 2 runs (120 to 150 atoms): 618 to 899 s each on 16 vCPUs (Intel Xeon).", "optB88-vdW single point on a slab in our DFT code, with a search for lower electronic states, 2 runs (120 to 150 atoms): 219 to 284 s each on 16 vCPUs (AMD EPYC).", "RPBE single point on a slab in our DFT code, with a search for lower electronic states, 2 runs (120 to 150 atoms): 162 to 164 s each on 16 vCPUs (AMD EPYC, Intel Xeon).", "rev-vdW-DF2 single point on a slab in our DFT code, with a search for lower electronic states (120 atoms): 70 s on 16 vCPUs (AMD EPYC).", "searches for saddles and their ends with a learned potential, and not DFT (150 atoms): 24 s on one shared H100.", "rev-vdW-DF2 force constants of an adsorbate by finite differences in our DFT code, 5 runs (150 atoms): 1,643 to 2,389 s each on 16 vCPUs (AMD EPYC, Intel Xeon)."]}